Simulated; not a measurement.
{"formula": "CsCrP2Se3S4", "space_group": "C2", "property": "altermagnetism and spin splitting", "method": {"name": "r²SCAN+rVV10", "program": "dft", "known_error": "Its classing of a given order agreed with a second analysis for all 137 antiferromagnets in our tests, so it is as sure as the calculated order and structure."}, "notes": ["In the calculated order, spins are opposed in all of the Cr–Cr pairs at 6.57 Å and in none at 6.87 Å. The real crystal's pattern can be another.", "The remaining notes are on the crystal's structure and ground state.", "Without a U, the gap in r²SCAN+rVV10 of a compound with moments on an open d shell can be several times too narrow.", "r²SCAN+rVV10 can choose the wrong magnetic order, or give one to a crystal that really has none."], "values": {"is_altermagnet": false, "largest_spin_moment_within_a_sphere_μB": 2.75}, "structure": {"cell": {"a": 8.902, "b": 9.66, "c": 6.872, "beta": 96.84}, "sites": [["Cs", "2a", 0, 0, 0], ["Cr", "2b", 0, 0.6115, 0.5], ["P", "4c", 0.2038, 0.2668, 0.5774], ["Se", "2b", 0, 0.1231, 0.5], ["Se", "4c", 0.1535, 0.6381, 0.2134], ["S", "4c", 0.1432, 0.4418, 0.7074], ["S", "4c", 0.1764, 0.783, 0.6541]], "relaxed_in": "r²SCAN+rVV10", "starting_structure": "a calculated one from the Open Quantum Materials Database"}, "ground_state": {"method": "r²SCAN+rVV10", "program": "dft", "energy_above_hull_meV_per_atom": 1, "magnetic_order": "antiferromagnetic"}, "notes_on_the_results": {"notes": ["It isn't an altermagnet, since a translation takes one spin's atoms to the other's, which makes the two spins' bands the same at every k-point. None of the orders that were searched is one."]}}